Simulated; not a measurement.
{"formula": "NaAgCaF4", "space_group": "Imma", "property": "effective masses", "method": {"name": "r²SCAN without spin–orbit coupling or phonons, as the bare bands' conductivity masses, averaged over each edge's carriers at 300 K", "program": "The DFT code and BoltzTraP2 26.3.1", "known_error": "We have no test on bands as narrow as its holes', whose masses depend strongly on the functional, and whose real carriers often hop as small polarons, while in our tests the electrons' masses of 12 semiconductors were 8% off HSE06's."}, "notes": ["A carrier's mass is the harmonic mean over directions.", "The distance to the next band is the least at one k-point, among the states within 0.1 eV of the edge.", "A density-of-states mass gives the effective density of states at 300 K, and can lie under the conductivity mass where a band isn't parabolic.", "The remaining notes are on the crystal's structure and ground state.", "r²SCAN puts Cu's and Ag's filled d levels too high, so such a compound's gap is typically 1 to 2 eV too narrow, and can close."], "values": {"electron_mass_mₑ": 0.7, "electron_masses_by_direction_mₑ": {"along b": 0.68, "along c": 0.7, "along a": 0.71}, "electron_density_of_states_mass_mₑ": 0.69, "effective_density_of_conduction_states_at_300_K_per_cm3": 1.4e+19, "conduction_bottom_at": "Γ", "distance_to_the_next_conduction_band_eV": 3.24, "hole_mass_mₑ": 12, "hole_masses_by_direction_mₑ": {"along c": 9.7, "along a": 11, "along b": 19}, "hole_density_of_states_mass_mₑ": 9.4, "effective_density_of_valence_states_at_300_K_per_cm3": 7.2e+20, "valence_top_at": "Γ", "distance_to_the_next_valence_band_eV": 0.01}, "structure": {"cell": {"a": 6.472, "b": 7.109, "c": 9.644}, "sites": [["Na", "4c", 0.25, 0.25, 0.25], ["Ag", "4e", 0, 0.25, 0.6561], ["Ca", "4a", 0, 0, 0], ["F", "8h", 0, 0.0309, 0.2293], ["F", "8i", 0.2189, 0.25, 0.0065]], "relaxed_in": "r²SCAN", "starting_structure": "a calculated one from the Alexandria database"}, "ground_state": {"method": "r²SCAN", "program": "dft", "energy_above_hull_meV_per_atom": 87, "magnetic_order": "none"}, "run_times": {"this_property": ["r²SCAN single point with band energies, 2 runs (14 atoms, 48 k-points): 7 s (bands at 54 k-points) and 11 s (bands at 61 k-points) on 4 vCPUs (AMD EPYC).", "r²SCAN single point with band energies, 3 runs (14 atoms, 48 k-points): from 7 s (bands at 320 k-points) to 34 s (bands at 122 k-points) on 16 vCPUs, summing to 52 s.", "BoltzTraP2, band interpolation and Boltzmann transport (14 atoms, 7 bands, 213 irreducible k-points): 6 s on 4 vCPUs (AMD EPYC).", "Together these used 15 vCPU-minutes."]}}